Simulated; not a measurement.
{"formula": "NiSb2Se4", "space_group": "C2/m", "property": "relaxed structure and formation energy", "method": {"name": "r²SCAN+rVV10", "program": "dft", "known_error": "On layered crystals in our tests, it missed measured formation enthalpies by 0.08 eV per atom and volumes by 1.9% on average. Its competing phases and elements may have used any of our builds. Put on one zero, their energies agreed within 0.13 meV per atom in nine of ten, but about one magnetic run in fifty ended in another state."}, "notes": ["A learned potential took the relaxation's first steps, and DFT finished it. No distortion of lower symmetry was looked for, except any that an order of spins or orbitals brings, so the crystal may be unstable against one.", "The values with spin–orbit coupling rest on a further run, with no atom moved and the spins started along c. All the others leave it out.", "The hull is built from a list of measured and predicted phases of these elements, in the same method. Most of those were relaxed by a learned potential and then loosely by DFT, which in a few left the potential's cell as it was.", "In our tests the cohesive energies of 22 transition metals missed by 0.4 eV per atom on average, and a compound carries its elements' errors in proportion.", "A label such as Ni1 counts that element's sites, in the structure's order.", "The formation energy is relative to ferromagnetic fcc Ni, rhombohedral Sb and trigonal Se.", "Our list of phases has no other structure of this formula, so none was compared.", "Its gap is called direct or indirect in the zone of the magnetic cell, which is twice as large as the crystal's primitive cell and folds its bands.", "Without a U, the gap in r²SCAN+rVV10 of a compound with moments on an open d shell can be several times too narrow.", "r²SCAN+rVV10 can choose the wrong magnetic order, or give one to a crystal that really has none."], "structure": {"cell": {"a": 12.533, "b": 3.896, "c": 15.464, "beta": 113.26}, "sites": [["Ni", "2a", 0, 0, 0], ["Ni", "2d", 0, 0.5, 0.5], ["Sb", "4i", 0.1486, 0, 0.3737], ["Sb", "4i", 0.2229, 0, 0.8664], ["Se", "4i", 0.1456, 0, 0.5433], ["Se", "4i", 0.1447, 0, 0.1638], ["Se", "4i", 0.3869, 0, 0.0368], ["Se", "4i", 0.486, 0, 0.3302]], "relaxed_in": "r²SCAN+rVV10", "before_relaxation": {"source": "a guess, made by putting other elements into another crystal's structure, and relaxing or resizing it with learned potentials", "space_group": "C2/m", "cell": {"a": 12.763, "b": 3.918, "c": 15.688, "beta": 113.7}, "sites": [["Ni", "2a", 0, 0, 0], ["Ni", "2d", 0, 0.5, 0.5], ["Sb", "4i", 0.1464, 0, 0.3749], ["Sb", "4i", 0.2267, 0, 0.8685], ["Se", "4i", 0.1451, 0, 0.5425], ["Se", "4i", 0.1463, 0, 0.1633], ["Se", "4i", 0.3887, 0, 0.0369], ["Se", "4i", 0.4876, 0, 0.3327]]}}, "values": {"formation_energy_eV_per_atom": -0.298, "energy_above_hull_meV_per_atom": 18, "cohesive_energy_eV_per_atom": 3.34, "band_gap_eV": 0.6, "gap_is_direct": false, "least_direct_gap_eV": 0.69, "density_g_per_cm3": 5.92, "volume_Å3_per_atom": 24.78, "magnetic_order": "antiferromagnetic", "kind_of_order_is_decided_in_this_method": true, "net_moment_μB_per_formula_unit": 0.0, "formation_energy_with_spin_orbit_eV_per_atom": -0.292, "band_gap_with_spin_orbit_eV": 0.59, "dimensions_of_bonding": 2, "is_polar": false, "nearest_neighbours_Å": {"Ni–Se": 2.46, "Sb–Se": 2.63}, "neighbours": {"Ni1 and Ni2": "6 Se at 2.46 to 2.60 Å [NiSe₆ octahedron, angles 81 to 99°]", "Sb1": "6 Se (3 at 2.64 to 2.71 and 3 at 3.08 to 3.23 Å)", "Sb2": "5 Se (1 at 2.63, 2 at 2.72 and 2 at 3.09 Å) [2 more Se at 3.69 Å]", "Se1 and Se3": "2 Ni at 2.57 to 2.60 Å and 3 Sb (1 at 2.63 to 2.64 and 2 at 3.08 to 3.09 Å)", "Se2": "1 Ni at 2.46 Å and 3 Sb (2 at 2.72 and 1 at 3.23 Å)", "Se4": "1 Ni at 2.56 Å and 2 Sb at 2.71 Å"}, "shortest_distances_of_other_pairs_Å": {"Ni–Sb": 3.73, "Ni–Ni": 3.9, "Sb–Sb": 3.9}, "lowest_mixture_of_other_formulas": [{"formula": "Sb2Se3", "space_group": "Pnma", "share_of_atoms": 0.649, "formation_energy_eV_per_atom": -0.289, "structure_is_from": "the Materials Project"}, {"formula": "Ni3Se4", "space_group": "Fd-3m", "share_of_atoms": 0.273, "formation_energy_eV_per_atom": -0.378, "structure_is_from": "the Materials Project"}, {"formula": "NiSbSe", "space_group": "P2_13", "share_of_atoms": 0.078, "formation_energy_eV_per_atom": -0.334, "structure_is_from": "the Materials Project"}], "energy_above_that_mixture_meV_per_atom": 18}, "notes_on_the_results": {"notes": ["Through its 6 Se, Ni1 shares edges with 2 Ni and 6 Sb, and corners with 6 Sb. Through its 6 Se, Ni2 shares edges with 2 Ni and 6 Sb, and corners with 4 Sb. Through its 6 Se, Sb1 shares edges with 3 Ni and 4 Sb, and corners with 3 Ni and 2 Sb (Sb–Se–Sb 114°). Through its 5 Se, Sb2 shares edges with 3 Ni and 4 Sb, and corners with 2 Ni and 2 Sb (Sb–Se–Sb 114°).", "The strongest bonds, judged by their lengths, form layers, and the shortest contact between those is Sb–Se at 3.23 Å.", "The relaxed crystal is itself among the listed phases, one built by analogy with a form of MnSb₂Se₄."]}, "run_times": {"relaxation_and_ground_state": ["The learned potential PET-OMat, first guess at the structure, which DFT may not use (14 atoms): 9 s on 4 vCPUs (AMD EPYC).", "r²SCAN+rVV10 single point, 2 runs (14 atoms): 14 s (40 k-points, light settings) and 27 s (36 k-points, spin-polarised) on 4 vCPUs (AMD EPYC).", "r²SCAN+rVV10 single point, 15 runs (spin-polarised): from 9 s (14 atoms, 40 k-points, light settings) to 70 s (56 atoms, 20 k-points, light settings) on 16 vCPUs (AMD EPYC), summing to 5.5 min.", "r²SCAN+rVV10 relaxation, 4 runs (spin-polarised): from 19 s (14 atoms, 120 k-points, 2 steps) to 64 s (14 atoms, 120 k-points, 10 steps) on 16 vCPUs (AMD EPYC), summing to 2.8 min.", "r²SCAN+rVV10 single point with band energies, 4 runs (28 atoms, spin-polarised): from 40 s (24 k-points, bands at 15 k-points) to 2.3 min (60 k-points, bands at 87 k-points) on 16 vCPUs (AMD EPYC), summing to 5.1 min.", "r²SCAN+rVV10+SOC single point with band energies (28 atoms, 24 k-points, bands at 15 k-points): 2.1 min on 16 vCPUs (AMD EPYC).", "Together these used 4.2 vCPU-hours."]}}